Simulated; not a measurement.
{"formula": "CaCo3(P2O7)2", "space_group": "P2_1/c", "property": "relaxed structure and formation energy", "method": {"name": "r²SCAN+U (U = 2.3 eV on Co)", "program": "dft", "known_error": "On oxides and halides with a U in our tests, it missed measured formation enthalpies by 0.03 eV per atom and volumes by 1% on average. Its competing phases and elements may have used any of our builds. Put on one zero, their energies agreed within 0.13 meV per atom in nine of ten, but about one magnetic run in fifty ended in another state."}, "notes": ["A learned potential took the relaxation's first steps, and DFT finished it. No distortion of lower symmetry was looked for, except any that an order of spins or orbitals brings, so the crystal may be unstable against one.", "The hull is built from a list of measured and predicted phases of these elements, in the same method. Most of those were relaxed by a learned potential and then loosely by DFT, which in a few left the potential's cell as it was.", "The energies of the metals with a U, and of O₂, F₂ and Cl₂, each have a shift that is fitted to measured formation enthalpies.", "A label such as Co1 counts that element's sites, in the structure's order.", "The formation energy is relative to fcc Ca, Co's fitted energy, black P (measured enthalpies usually start from red P or else from white P, which lies higher) and O₂'s fitted energy.", "Our list of phases has no other structure of this formula, so none was compared.", "In our tests on oxides, the gap in r²SCAN with a U missed measured ones by 0.5 eV on average, and was about as often too wide as too narrow.", "r²SCAN+U can choose the wrong magnetic order, or give one to a crystal that really has none."], "caution": "Some of these results are doubtful; see the notes after them.", "structure": {"cell": {"a": 7.375, "b": 7.649, "c": 9.469, "beta": 111.85}, "sites": [["Ca", "2a", 0, 0, 0], ["Co", "2b", 0.5, 0, 0], ["Co", "4e", 0.3128, 0.1275, 0.4743], ["P", "4e", 0.0969, 0.0655, 0.7041], ["P", "4e", 0.3796, 0.7044, 0.1917], ["O", "4e", 0.1074, 0.5238, 0.804], ["O", "4e", 0.1194, 0.1925, 0.5893], ["O", "4e", 0.1743, 0.6219, 0.1759], ["O", "4e", 0.2236, 0.118, 0.8692], ["O", "4e", 0.3289, 0.6226, 0.6078], ["O", "4e", 0.4711, 0.5789, 0.1128], ["O", "4e", 0.4912, 0.713, 0.3629]], "relaxed_in": "r²SCAN+U (U = 2.3 eV on Co)", "before_relaxation": {"source": "a calculated one from the Materials Project", "space_group": "P2_1/c", "cell": {"a": 7.454, "b": 7.721, "c": 9.53, "beta": 111.84}, "sites": [["Ca", "2a", 0, 0, 0], ["Co", "2b", 0.5, 0, 0], ["Co", "4e", 0.3145, 0.127, 0.475], ["P", "4e", 0.0981, 0.0652, 0.7035], ["P", "4e", 0.3804, 0.7036, 0.191], ["O", "4e", 0.1056, 0.5233, 0.8046], ["O", "4e", 0.1205, 0.1919, 0.5881], ["O", "4e", 0.1754, 0.6224, 0.1755], ["O", "4e", 0.2244, 0.1178, 0.8688], ["O", "4e", 0.3301, 0.6235, 0.6071], ["O", "4e", 0.4714, 0.5781, 0.1121], ["O", "4e", 0.4918, 0.7121, 0.3629]]}}, "values": {"formation_energy_eV_per_atom": -2.379, "energy_above_hull_meV_per_atom": 0, "band_gap_eV": 3.55, "gap_is_direct": true, "least_direct_gap_eV": 3.55, "density_g_per_cm3": 3.78, "volume_Å3_per_atom": 11.27, "magnetic_order": "antiferromagnetic", "kind_of_order_is_decided_in_this_method": true, "net_moment_μB_per_formula_unit": 0.0, "dimensions_of_bonding": 3, "is_polar": false, "nearest_neighbours_Å": {"P–O": 1.51, "Co–O": 2.07, "Ca–O": 2.44}, "neighbours": {"Ca": "8 O at 2.44 to 2.69 Å", "Co1 and Co2": "6 O at 2.07 to 2.17 Å [CoO₆ octahedron, angles 78 to 100°]", "P1 and P2": "4 O at 1.51 to 1.60 Å", "O1, O2 and O5": "1 P at 1.51 to 1.52 Å, 1 Co at 2.10 to 2.15 Å (P–O–Co 119 to 125°) and 1 Ca at 2.44 to 2.69 Å", "O3": "2 P at 1.60 Å (136° apart)", "O4": "1 P at 1.55 Å, 2 Co at 2.15 and 2.17 Å and 1 Ca at 2.57 Å", "O6 and O7": "1 P at 1.52 Å and 2 Co at 2.07 to 2.11 Å"}, "shortest_distances_of_other_pairs_Å": {"Co–Co": 3.14, "Ca–Co": 3.69}, "lowest_mixture_of_other_formulas": [{"formula": "Co2P2O7", "space_group": "P2_1/c", "share_of_atoms": 0.5, "formation_energy_eV_per_atom": -2.133, "structure_is_from": "the Materials Project"}, {"formula": "CaCoP2O7", "space_group": "P2_1/c", "share_of_atoms": 0.5, "formation_energy_eV_per_atom": -2.624, "structure_is_by_analogy": true}], "energy_above_that_mixture_meV_per_atom": -1}, "notes_on_the_results": {"notes": ["Through its 8 O, Ca shares edges with 4 Co and 2 P, and corners with 2 Co and 4 P. Through its 6 O, Co1 shares edges with 2 Ca and 2 Co, and corners with 6 P. Through its 6 O, Co2 shares edges with 1 Ca and 2 Co, and corners with 1 Ca and 6 P. Through its 4 O, P1 shares an edge with 1 Ca, and corners with 1 Ca, 4 Co and 1 P (P–O–P 136°). Through its 4 O, P2 shares corners with 1 Ca, 5 Co and 1 P (P–O–P 136°).", "The relaxed crystal is itself among the listed phases, one from the Materials Project, and the Materials Project or the COD lists a sample in its space group.", "Occupations of the d shells' natural orbitals, out of 1 for each spin, with U = 2.3 eV on Co: Co1, majority 1.00 × 4, 0.99 and minority 1.00, 0.99, 0.11, 0.09, 0.04; Co2, majority 1.00 × 4, 0.99 and minority 1.00, 0.99, 0.10, 0.09, 0.03.", "The electrons with a U may settle in several states, and this is the lowest that a search found in this cell.", "The band gap is direct, at the zone-boundary point k = (0.5, 0, 0). The conduction bands are as low at the zone-boundary point k = (0, 0, 0.5), to within 0.01 eV. Here k is in the reciprocal axes of the conventional cell."]}, "run_times": {"relaxation_and_ground_state": ["The learned potential PET-OMat, first guess at the structure, which DFT may not use (44 atoms): 24 s on 4 vCPUs (AMD EPYC).", "r²SCAN+U single point, 28 runs: from 7 s (44 atoms, 12 k-points, spin-polarised, light settings) to 2.4 min (44 atoms, 80 k-points, spin-polarised) on 16 vCPUs (AMD EPYC), summing to 15 min.", "r²SCAN+U search for the lowest filling of the orbitals, 2 runs (44 atoms, 6 k-points, spin-polarised, light settings): 52 s to 12 min each on 4 vCPUs (AMD EPYC).", "r²SCAN+U relaxation (44 atoms, 3×3×3 k-mesh, spin-polarised, 5 steps): 31 s on 16 vCPUs (AMD EPYC).", "r²SCAN+U single point with band energies, 3 runs (44 atoms, 80 k-points, spin-polarised): from 89 s (bands at 68 k-points) to 2.3 min (bands at 116 k-points) on 16 vCPUs (AMD EPYC), summing to 5.4 min.", "Together these used 6.5 vCPU-hours."]}}